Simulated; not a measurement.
{"formula": "Zr6TiRh5", "space_group": "Immm", "property": "relaxed structure and formation energy", "method": {"name": "r²SCAN", "program": "dft", "known_error": "On alloys and other crystals with few anions or none in our tests, it missed measured formation enthalpies by 0.05 eV per atom and volumes by 1.5% on average. Its competing phases and elements may have used any of our builds. Put on one zero, their energies agreed within 0.13 meV per atom in nine of ten, but about one magnetic run in fifty ended in another state."}, "notes": ["A learned potential took the relaxation's first steps, and DFT finished it. No distortion of lower symmetry was looked for, except any that an order of spins or orbitals brings, so the crystal may be unstable against one.", "The hull is built from a list of measured and predicted phases of these elements, in the same method. Most of those were relaxed by a learned potential and then loosely by DFT, which in a few left the potential's cell as it was.", "In our tests the cohesive energies of 22 transition metals missed by 0.4 eV per atom on average, and a compound carries its elements' errors in proportion.", "The states at the Fermi level are averaged over about 0.1 eV.", "A label such as Zr1 counts that element's sites, in the structure's order.", "The formation energy is relative to ω-Zr (lower in r²SCAN than its usual form), ω-Ti (lower in r²SCAN than its usual form) and fcc Rh.", "Our list of phases has no other structure of this formula, so none was compared.", "r²SCAN can give a metal moments that are too large, or that the real one lacks, and can choose the wrong order."], "values": {"formation_energy_eV_per_atom": -0.673, "energy_above_hull_meV_per_atom": 77, "cohesive_energy_eV_per_atom": 6.18, "band_gap_eV": 0.0, "states_at_fermi_level_per_eV_per_atom": 0.81, "unenhanced_sommerfeld_coefficient_mJ_per_K2_per_mol_of_atoms": 1.9, "density_g_per_cm3": 8.54, "volume_Å3_per_atom": 17.99, "magnetic_order": "ferromagnetic", "kind_of_order_is_decided_in_this_method": true, "net_moment_μB_per_formula_unit": 2.63, "dimensions_of_bonding": 3, "is_polar": false, "nearest_neighbours_Å": {"Zr–Rh": 2.78, "Zr–Ti": 2.89}, "neighbours": {"Zr1": "6 Rh (2 at 2.80, 2 at 2.82 and 2 at 2.90 Å), 2 Ti at 2.89 Å and 6 Zr (1 at 3.22, 4 at 3.31 and 1 at 3.44 Å)", "Zr2": "7 Rh at 2.78 to 2.92 Å, 1 Ti at 2.90 Å and 6 Zr at 3.24 to 3.38 Å", "Ti": "8 Zr (4 at 2.89 and 4 at 2.90 Å) and 6 Rh (4 at 3.20 and 2 at 3.33 Å)", "Rh1": "8 Zr (4 at 2.82 and 4 at 2.87 Å), 2 Ti at 3.33 Å and 4 Rh at 3.35 Å", "Rh2": "8 Zr (2 at 2.80, 4 at 2.87 and 2 at 2.92 Å), 2 Ti at 3.20 Å and 4 Rh (2 at 3.31 and 2 at 3.34 Å)", "Rh3": "8 Zr (2 at 2.78, 4 at 2.84 and 2 at 2.90 Å) and 6 Rh (2 at 3.31, 2 at 3.34 and 2 at 3.35 Å)"}, "lowest_mixture_of_other_formulas": [{"formula": "ZrRh", "space_group": "Pnma", "share_of_atoms": 0.542, "formation_energy_eV_per_atom": -0.871, "structure_is_from": "the Materials Project"}, {"formula": "ZrTiRh", "space_group": "Imma", "share_of_atoms": 0.25, "formation_energy_eV_per_atom": -0.668, "structure_is_from": "Alexandria"}, {"formula": "Zr7Rh3", "space_group": "P6_3mc", "share_of_atoms": 0.208, "formation_energy_eV_per_atom": -0.532, "structure_is_from": "Alexandria"}], "energy_above_that_mixture_meV_per_atom": 77}, "structure": {"cell": {"a": 4.636, "b": 6.659, "c": 13.981}, "sites": [["Zr", "4g", 0, 0.2582, 0], ["Zr", "8l", 0, 0.246, 0.3312], ["Ti", "2b", 0, 0.5, 0.5], ["Rh", "2c", 0.5, 0.5, 0], ["Rh", "4i", 0, 0, 0.1581], ["Rh", "4j", 0.5, 0, 0.3271]], "relaxed_in": "r²SCAN", "before_relaxation": {"source": "a calculated one from the Alexandria database", "space_group": "Immm", "cell": {"a": 4.672, "b": 6.694, "c": 13.964}, "sites": [["Zr", "4g", 0, 0.256, 0], ["Zr", "8l", 0, 0.2473, 0.3317], ["Ti", "2b", 0, 0.5, 0.5], ["Rh", "2c", 0.5, 0.5, 0], ["Rh", "4i", 0, 0, 0.1603], ["Rh", "4j", 0.5, 0, 0.3295]]}}, "run_times": {"relaxation_and_ground_state": ["The learned potential PET-MAD, first guess at the structure, which DFT may not use (12 atoms): 13 s on 4 vCPUs (AMD EPYC).", "r²SCAN single point, 4 runs (12 atoms): from 18 s (144 k-points, light settings) to 51 s (192 k-points, spin-polarised, light settings) on 4 vCPUs (Intel Xeon), summing to 2.1 min.", "r²SCAN single point, 11 runs (spin-polarised): from 9 s (12 atoms, 240 k-points, light settings) to 3.5 min (48 atoms, 144 k-points) on 16 vCPUs, summing to 9.7 min.", "r²SCAN relaxation, 3 runs (spin-polarised): from 15 s (12 atoms, 200 k-points, 6 steps) to 6.4 min (48 atoms, 144 k-points, 5 steps) on 16 vCPUs, summing to 8.4 min.", "r²SCAN single point with band energies (12 atoms, 576 k-points, bands at 175 k-points, spin-polarised): 29 s on 16 vCPUs (AMD EPYC).", "Together these used 5.1 vCPU-hours."]}}